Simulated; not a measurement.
{"formula": "Ca3Si2O7", "space_group": "Ima2", "property": "surface energy and band edges", "of": {"face": "(3 0 1)", "terminations": ["O, with O at 0.15 Å, SiO at 0.29 Å, O (out of SiO2) at 0.48 Å and SiO at 1.07 Å beneath it as cut", "O, with SiO (out of SiO2) at 0.13 Å and 2 O at 0.77 Å beneath it as cut"]}, "method": {"name": "r²SCAN on a slab", "program": "dft"}, "notes": ["The cut isn't flat, but goes round some atoms.", "The cut breaks 14.5 Ca–O (2.22 to 2.63 Å) and 2.9 Si–O (1.64 to 1.71 Å) bonds per nm², for the two new faces together.", "The slab's two sides differ, so its energy and stress are their means, and any pair of numbers is in the order of the terminations.", "The slab is bare and stoichiometric. A learned potential (PET-OMat) chose its cut.", "The remaining notes are on the crystal's structure and ground state.", "The gap in r²SCAN is typically 20 to 30% too narrow, by our tests."], "caution": "Some of these results are doubtful; see the notes after them.", "structure": {"cell": {"a": 21.97, "b": 5.084, "c": 11.436}, "sites": [["Ca", "4a", 0, 0, 0], ["Ca", "4b", 0.25, 0.0011, 0.2984], ["Ca", "8c", 0.1043, 0.5031, 0.23], ["Ca", "8c", 0.1682, 0.5032, 0.5231], ["Si", "4a", 0, 0, 0.2527], ["Si", "4b", 0.25, 0.5728, 0.1092], ["Si", "8c", 0.1004, 0.0588, 0.4204], ["O", "4b", 0.25, 0.2473, 0.6095], ["O", "4b", 0.25, 0.7078, 0.9779], ["O", "8c", 0.041, 0.1878, 0.3429], ["O", "8c", 0.0419, 0.6788, 0.6716], ["O", "8c", 0.0917, 0.1931, 0.5476], ["O", "8c", 0.0962, 0.7426, 0.4156], ["O", "8c", 0.1589, 0.1983, 0.3584], ["O", "8c", 0.1912, 0.7032, 0.176]], "relaxed_in": "r²SCAN", "starting_structure": "a measured one from the Crystallography Open Database", "slab": {"atoms": 144, "thickness_A": 18.5, "surface_cell": {"a": 5.08, "b": 20.53, "gamma": 82.9}}}, "values": {"mean_surface_energy_J_per_m2": null, "ionisation_energy_eV": null, "electron_affinity_eV": null}, "ground_state": {"method": "r²SCAN", "program": "dft", "energy_above_hull_meV_per_atom": 1, "magnetic_order": "none"}, "notes_on_the_results": {"notes": ["As cut, the slab has an electric field inside, from a polar cut or from charge that passes between its sides, and it wasn't relaxed. Another termination of this face needn't have one. Such a field tilts a slab's levels, and makes its energy depend on its thickness. So its figures are unreliable, and none is given as a value."], "on_the_method": {"known_error": "None applies, since it gives no value."}}, "run_times": {"this_property": ["The learned potential PET-OMat, first guess at the structure, which DFT may not use (48 atoms): 8 s on 4 vCPUs (Intel Xeon).", "The learned potential PET-OMat, screening and relaxations of candidate slabs, 6 runs: from 2.2 min (at most 128 atoms, 1 face) to 9.0 min (at most 200 atoms, 8 faces) on 16 vCPUs (Intel Xeon), summing to 25 min.", "r²SCAN single point, 21 runs: from 26 s (48 atoms, 28 k-points) to 16 min (144 atoms, 55 k-points, cell with vacuum) on 16 vCPUs, summing to 97 min.", "r²SCAN single point (240 atoms, 20 k-points, cell with vacuum): 12 min on 32 vCPUs (AMD EPYC).", "r²SCAN single point, 3 runs (48 atoms): from 55 s (16 k-points) to 85 s (24 k-points) on 4 vCPUs (AMD EPYC), summing to 3.5 min.", "r²SCAN relaxation in a fixed cell, 2 runs (4 k-points, cell with vacuum, 11 steps): 1.7 min (96 atoms) and 4.5 min (192 atoms) on 16 vCPUs (AMD EPYC).", "r²SCAN single point with band energies (192 atoms, 4 k-points, bands at 14 k-points, cell with vacuum): 6.8 min on 16 vCPUs (AMD EPYC).", "r²SCAN single point with band energies (48 atoms, 15 k-points, bands at 1 k-point): 45 s on 4 vCPUs (AMD EPYC).", "HSE06 single point with band energies (48 atoms, 15 k-points, bands at 2 k-points): 95 s on 16 vCPUs (Intel Xeon).", "HSE06 single point (96 atoms, 4 k-points, cell with vacuum): 46 min on 32 vCPUs (AMD EPYC).", "Together these used 68 vCPU-hours.", "These runs were for 7 cuts of its faces together."]}}